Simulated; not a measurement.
{"formula": "Ba2HfO4", "space_group": "Pbam", "property": "Seebeck coefficient against doping and temperature", "of": {"carriers": "holes"}, "method": {"name": "Boltzmann equation at a constant relaxation time, on HSE06's bands with spin–orbit coupling, as our own script fitted them to its levels and r²SCAN's", "program": "The DFT code and BoltzTraP2 26.3.1", "known_error": "In our only tests with gaps over 1 eV in r²SCAN, on three oxides and TiCoSb, whose gaps reach 2.2 eV, it fell short of all 14 measured coefficients, typically by a third. Our checks add no k-points between the lines that a note describes, so a value can occasionally be off by several times what they show, above all where many bands cross near an edge, as in a supercell."}, "notes": ["Each mass is that of one parabolic band with as many holes and the same conductivity or Seebeck coefficient.", "The values without an axis are for grains of all orientations side by side.", "While one sign of carrier conducts, the coefficient depends on how the relaxation time changes with energy, and not on its length. The second set of values has scattering in proportion to the density of states, which in doped crystals missed measurements by more, nearly always falling short, and sometimes had the wrong sign.", "Doping only moves the Fermi level in the static crystal's bands, which is crude at 10²¹ per cm³. Phonon drag and polarons are left out, and whether the crystal can be so doped or so heated isn't calculated.", "The remaining notes are on the crystal's structure and ground state.", "The gap in r²SCAN is typically 20 to 30% too narrow, by our tests."], "caution": "Some of these results are doubtful; see the notes after them.", "structure": {"cell": {"a": 6.434, "b": 10.695, "c": 3.423}, "sites": [["Ba", "4g", 0.0623, 0.3229, 0], ["Hf", "2b", 0, 0, 0.5], ["O", "4g", 0.1966, 0.0477, 0], ["O", "4h", 0.1274, 0.8236, 0.5]], "relaxed_in": "r²SCAN", "starting_structure": "a guess, made by putting other elements into a known structure and scaling its cell"}, "values": {"net_doping_per_cm3": [1e+18, 1e+19, 1e+20, 1e+21], "seebeck_coefficient_microvolt_per_K": {"300 K": [687, 489, 300, 140], "600 K": [787, 588, 391, 199], "900 K": [832, 634, 436, 240]}, "seebeck_coefficient_with_scattering_by_density_of_states_microvolt_per_K": {"300 K": [573, 375, 186, 64], "600 K": [700, 502, 306, 129], "900 K": [765, 567, 369, 179]}, "seebeck_coefficient_by_axis_microvolt_per_K": {"a": {"300 K": [670, 473, 285, 139], "600 K": [792, 594, 397, 210], "900 K": [841, 642, 444, 250]}, "b": {"300 K": [685, 487, 297, 134], "600 K": [782, 584, 386, 195], "900 K": [829, 630, 432, 237]}, "c": {"300 K": [708, 510, 320, 147], "600 K": [785, 587, 389, 192], "900 K": [827, 629, 430, 234]}}, "conductivity_over_relaxation_time_1e18_per_ohm_m_s": {"300 K": [0.013, 0.13, 1.2, 10], "600 K": [0.0083, 0.083, 0.82, 7.4], "900 K": [0.006, 0.06, 0.6, 5.6]}, "conductivity_over_relaxation_time_by_axis_1e18_per_ohm_m_s": {"a": {"300 K": [0.013, 0.13, 1.2, 9.4], "600 K": [0.0084, 0.084, 0.83, 7.5], "900 K": [0.0063, 0.063, 0.63, 5.9]}, "b": {"300 K": [0.013, 0.13, 1.3, 10], "600 K": [0.0084, 0.084, 0.83, 7.4], "900 K": [0.006, 0.06, 0.59, 5.5]}, "c": {"300 K": [0.011, 0.11, 1.1, 10], "600 K": [0.0081, 0.081, 0.81, 7.4], "900 K": [0.0058, 0.058, 0.57, 5.3]}}, "fermi_level_below_the_valence_band_top_eV": {"300 K": [-0.13, -0.07, -0.01, 0.07], "600 K": [-0.35, -0.23, -0.11, 0.02], "900 K": [-0.59, -0.41, -0.23, -0.04]}, "conductivity_mass_in_electron_masses": {"300 K": [2.2, 2.2, 2.3, 2.8], "600 K": [3.4, 3.4, 3.4, 3.8], "900 K": [4.7, 4.7, 4.7, 5.1]}, "seebeck_mass_in_electron_masses": {"300 K": [4.5, 4.5, 4.7, 5.6], "600 K": [4.8, 4.8, 4.8, 4.8], "900 K": [4.6, 4.6, 4.6, 4.5]}, "highest_power_factor_over_relaxation_time_1e10_W_per_m_K2_s": {"300 K": 20, "600 K": 30, "900 K": 32}, "doping_at_that_power_factor_per_cm3": {"300 K": 9e+20, "600 K": 1e+21, "900 K": 1e+21}, "seebeck_coefficient_at_that_power_factor_microvolt_per_K": {"300 K": 150, "600 K": 199, "900 K": 240}, "gap_of_these_bands_eV": 4.4}, "ground_state": {"method": "r²SCAN", "program": "dft", "energy_above_hull_meV_per_atom": 143, "magnetic_order": "none"}, "notes_on_the_results": {"notes": ["The bands are r²SCAN's, corrected by a fit to HSE06's own levels at 39 k-points. Near the edges the fit misses a point that is left out of it by about 6 meV, on average.", "The bands have a gap of 4.40 eV.", "Within 0.3 eV of their top, the valence bands have maxima at a point near k = (0.23, 0, 0.5) (2 valleys), at Γ (one valley, 0.05 eV lower), at the zone-boundary point k = (0.5, 0.5, 0) (one valley, shared by 2 bands, 0.06 eV lower), at the zone-boundary point k = (0, 0.5, 0.5) (one valley, 0.08 eV lower) and further off at other points. Here k is in the reciprocal axes of the conventional cell. Valleys with a barrier of under 15 meV between them count as one. Where two bands cross, the interpolation can make the crossing look like a valley.", "The sums count the calculated bands' states within 1.2 eV of the band edges, with BoltzTraP2's limit on the Fermi function's argument (fd._FD_XMAX) set to 60. For the second set, our script finds the mean squared velocity at each energy in bins of 0.005 meV, on up to eight randomly shifted k-meshes.", "BoltzTraP2 interpolated the bands from 442 k-points that symmetry leaves distinct, and misses further points near the edges by about 1 meV. The crystal's lattice planes lie up to 10.7 Å apart, so each k-point near a band edge was put on a line of 12 across the zone, at right angles to those planes. As a check, the sums were repeated with lines of half as many, and with a Fourier series that is smoother from one line to the next, each time with other random shifts. That changes the given tables of Seebeck coefficients and conductivities by 4% or less, with a coefficient's size taken as at least 86 μV/K and at most 500.", "The highest power factor is sought among the dopings of 10¹⁷ to 10²¹ per cm³ that give the coefficient the carriers' own sign, and leave the Fermi level within 0.5 eV of the gap. At 600 and 900 K it is still rising at one of those limits.", "The remaining notes are on the crystal's structure and ground state.", "The crystal lies 143 meV per atom above another structure of this formula, one from the Materials Project in space group I4/mmm."]}, "run_times": {"this_property": ["r²SCAN+SOC single point with band energies, 6 runs (14 atoms, 48 k-points): from 9 s (bands at 4 k-points) to 33 s (bands at 74 k-points) on 16 vCPUs (AMD EPYC), summing to 2.3 min.", "Gaussian-process model of a hybrid's correction to the bands, 3 runs: 2 s each on 4 vCPUs (AMD EPYC), summing to 6 s.", "HSE06+SOC single point with band energies, 2 runs (14 atoms, 20 k-points, light settings): 78 s (bands at 12 k-points) and 1.9 min (bands at 18 k-points) on 16 vCPUs (AMD EPYC).", "r²SCAN+SOC single point with band energies, 3 runs (14 atoms, 48 k-points): from 59 s (bands at 79 k-points) to 71 s (bands at 80 k-points) on 16 vCPUs (Intel Xeon), summing to 3.2 min.", "BoltzTraP2, band interpolation and Boltzmann transport, 3 runs (14 atoms, 15 bands): from 17 s (442 irreducible k-points) to 22 s (278 irreducible k-points) on 4 vCPUs (AMD EPYC), summing to 59 s.", "BoltzTraP2, band interpolation and search for valleys (14 atoms, 15 bands, 209 irreducible k-points): 3 s on 4 vCPUs (AMD EPYC).", "Together these used 2.4 vCPU-hours."]}}